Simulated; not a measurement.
{"material": "amorphous SiO₂/largely crystalline HfO₂ with an oxide layer of 75% Th and 25% Sr", "family": "dipole layers between amorphous silica and largely crystalline hafnia", "design": {"dopant": "Sr", "codopant": "Th", "share": 75}, "added_cations_1e14_per_cm2": {"Sr": 1.81, "Th": 5.44}, "method": "Learned potentials made this structure. NEP89 quenched the two films, and PET-MAD relaxed them, and then, with every mass set to 25 u, melted the middle of the stack at 5000 K, held it at 3200 K for 4.5 ps, cooled it to 1400 K in 9 ps and then to 100 K, and relaxed it. r²SCAN at 500 eV (PAW, Γ point, dipole correction) then relaxed it for up to 12 steps, towards 0.12 eV/Å. Atoms tagged 0 stayed where the potentials put them, and those tagged 2 moved as one body. The undoped stacks' and crystalline oxides' values were calculated beforehand in the DFT code, with the same PAW files. A threshold shift is the vacuum step of a blank, which is the same stack with a layer of HfO₂, less this stack's.", "check_against_measurements": "This method missed its check: for six elements, differences between mean shifts were 0.32 V off, where 0.25 was allowed and predicting no change gives 0.44. That supports a large change's direction, and not its size. The other quantities are unchecked. Measured with Sr alone, in other stacks: the most negative of five caps of unknown dose (Kirsch et al., Applied Physics Letters, 2008), whose shifts were 0.25 to 0.6 V in size (Sivasubramani et al., VLSI Symposium 2007). No measured shift was compared for Th.", "limits": "There is no silicon channel, gate metal or fixed charge, and the layer was put at the interface by hand. The potentials have no explicit long-range electrostatics. PET-MAD's energies favour large dipoles more than r²SCAN's do, so it probably exaggerates differences between layers. The slab's free faces can set its gap. The melt's height is fixed by an assumed volume for each oxide, which the added thickness mostly repeats.", "note": "This is one small glass. Its step scatters from glass to glass by 0.6 to 1.2 V, depending on the layer, so only the mean of many is a prediction. A state's shares are as the DFT code divides it among the atoms, and another division would give other shares.", "zero_of_the_shifts": "The blank only adds HfO₂ to HfO₂, which should shift nothing, yet its vacuum step lies 0.26 ± 0.05 V from that of the stack with no layer, for an unknown cause. So the zero of these shifts is unsure by about that much, and those from the blank were mostly more negative than the measured ones.", "threshold_shift_of_all_cells_V": {"mean": -0.555, "standard_error": 0.072, "cells": 128, "mean_from_the_stack_with_no_layer": -0.291}, "r2SCAN": {"vacuum_step_hafnia_less_silica_eV": -1.308, "slab_gap_eV": 4.177, "highest_filled_state_shares": {"O": 0.93, "Si": 0.05, "Hf": 0.0, "Th": 0.01, "Sr": 0.01}, "lowest_empty_state_shares": {"O": 0.39, "Si": 0.0, "Hf": 0.58, "Th": 0.03, "Sr": 0.0}, "threshold_shift_V": 0.54, "largest_force_left_eV_per_angstrom": 0.112, "dopants": {"Sr": {"effective_coordination_number": 5.97, "oxygen_bond_angstrom": 2.609, "share_of_its_oxygens_on_Si": 0.5, "share_of_its_oxygens_on_Hf": 0.43}, "Th": {"effective_coordination_number": 5.78, "oxygen_bond_angstrom": 2.334, "share_of_its_oxygens_on_Si": 0.55, "share_of_its_oxygens_on_Hf": 0.45}}, "Si_O_Si_bridges": 40, "oxygens_on_one_Si": 16, "O_O_bonds": 0}, "structure_from_the_learned_potentials": {"cell_angstrom": [10.5, 10.5, 30.0], "elements": "O Si Si O O Si Si O O Si O O O O O O Si Si O O O O O Si O O O O O Si O O Si Si Si O O O O O Si O Si O O Si O Si O O O O O O Si Si Si O Si O Si O O O O O Si Si Si O O O O O Hf O O O O O Hf O Hf O Hf O O O O Hf O O O O O Hf O Hf Hf O Hf O O Hf Hf O O O O Hf O O Hf O O Hf Hf O Hf Hf O Hf Hf O O O Hf O O O O Hf O Hf O O Hf Hf O O O O O O O Th O Th O O O O O Th O Th O O O Sr O Th Sr O Th O", "tags": "1000100101101101111100110000111110100111001011001001100111001011001001112222122121212212112222211222212112121122122112121111112121122112221111111111111111111111111111", "positions_angstrom": [[2.688, 4.776, 16.596], [0.858, 0.258, 6.728], [0.683, 7.931, 6.38], [0.767, 7.976, 8.01], [6.742, 3.58, 14.019], [5.648, 7.048, 6.634], [1.409, 3.101, 6.793], [4.145, 7.904, 11.598], [6.904, 7.275, 5.582], [5.641, 9.919, 13.592], [10.329, 9.559, 12.619], [8.52, 2.298, 8.255], [6.938, 10.367, 14.442], [4.265, 0.105, 14.047], [2.857, 6.079, 8.1], [1.916, 7.606, 12.955], [2.504, 7.786, 11.43], [5.736, 3.174, 15.195], [8.948, 7.757, 11.313], [1.926, 8.869, 10.355], [10.346, 3.455, 6.535], [1.143, 9.414, 5.846], [1.242, 6.771, 15.732], [9.435, 9.312, 11.333], [4.306, 6.373, 5.978], [8.108, 4.556, 7.034], [7.948, 8.412, 7.667], [8.141, 2.042, 5.782], [8.169, 10.319, 11.396], [7.623, 2.574, 9.572], [0.489, 3.884, 10.477], [2.213, 6.373, 10.656], [5.036, 6.511, 11.563], [8.178, 8.204, 6.046], [6.709, 0.017, 10.803], [1.36, 10.481, 8.251], [1.685, 6.778, 5.852], [2.221, 1.84, 10.895], [6.378, 9.402, 9.672], [6.248, 8.08, 16.636], [8.206, 0.493, 6.336], [6.148, 6.028, 7.783], [9.711, 3.73, 11.396], [6.993, 0.261, 7.431], [2.04, 3.843, 13.207], [5.75, 7.394, 15.216], [1.627, 2.932, 8.38], [8.802, 3.104, 6.859], [10.018, 9.545, 9.839], [5.395, 8.51, 7.364], [6.852, 3.969, 9.285], [8.631, 2.715, 10.811], [4.74, 5.984, 10.043], [9.749, 0.4, 6.85], [2.838, 5.842, 6.506], [1.826, 3.032, 9.971], [8.159, 6.441, 10.937], [6.682, 6.552, 11.611], [6.639, 9.308, 8.099], [1.596, 1.596, 6.16], [0.783, 3.152, 13.944], [2.412, 4.269, 6.22], [5.676, 10.413, 12.019], [6.537, 1.48, 10.082], [9.667, 7.594, 5.856], [8.064, 9.692, 5.341], [3.217, 5.633, 9.622], [0.899, 9.18, 9.101], [7.376, 5.182, 8.351], [8.254, 6.101, 9.358], [8.919, 5.165, 11.697], [3.119, 4.066, 10.01], [4.534, 6.716, 22.848], [4.204, 8.465, 24.659], [3.055, 10.216, 24.233], [7.012, 4.966, 24.612], [9.243, 6.644, 17.577], [9.457, 8.469, 24.656], [7.055, 10.219, 22.653], [0.342, 2.998, 18.8], [0.391, 1.466, 23.126], [1.885, 9.576, 15.834], [5.648, 4.965, 23.134], [7.312, 7.315, 19.125], [3.058, 3.215, 24.23], [1.76, 4.971, 24.609], [0.706, 4.982, 21.011], [7.061, 6.71, 22.651], [4.233, 2.965, 14.692], [7.075, 10.272, 20.551], [4.531, 3.216, 22.84], [4.53, 10.219, 22.848], [9.782, 6.719, 22.843], [1.759, 1.466, 24.599], [9.456, 4.971, 24.659], [1.869, 10.273, 20.489], [5.765, 4.207, 16.52], [8.311, 6.716, 24.236], [5.646, 1.468, 23.137], [9.454, 1.462, 24.654], [8.31, 3.217, 24.241], [8.64, 1.48, 17.504], [1.806, 3.22, 22.646], [1.611, 3.203, 20.401], [4.061, 4.217, 17.907], [7.061, 3.216, 22.655], [1.045, 7.093, 18.637], [9.782, 3.22, 22.851], [0.474, 1.399, 20.947], [9.84, 8.424, 18.493], [9.776, 10.216, 22.838], [7.015, 8.466, 24.605], [9.816, 1.23, 19.151], [1.806, 10.213, 22.646], [1.81, 6.716, 22.646], [4.41, 0.96, 18.844], [5.653, 6.79, 20.211], [4.2, 1.47, 24.658], [7.393, 3.038, 17.512], [3.058, 6.715, 24.234], [2.936, 1.655, 20.241], [7.224, 6.122, 17.534], [1.837, 6.636, 20.486], [6.305, 0.116, 18.761], [2.708, 4.608, 19.395], [0.898, 8.438, 20.942], [0.397, 4.97, 23.132], [3.672, 7.134, 20.123], [1.763, 8.468, 24.603], [0.666, 10.185, 18.809], [4.475, 10.435, 17.029], [8.309, 10.215, 24.235], [7.012, 1.47, 24.614], [6.744, 3.214, 20.525], [5.917, 8.66, 21.013], [4.202, 4.962, 24.653], [0.395, 8.47, 23.128], [5.644, 8.467, 23.134], [5.614, 2.832, 18.827], [5.767, 1.406, 21.006], [7.599, 4.411, 18.989], [9.318, 9.203, 16.787], [8.806, 9.76, 19.655], [3.431, 9.778, 19.442], [4.244, 6.907, 15.488], [2.76, 5.709, 14.321], [1.088, 1.735, 14.575], [0.463, 5.164, 17.217], [0.262, 4.264, 15.06], [6.868, 6.225, 15.277], [6.373, 1.917, 16.08], [5.248, 5.927, 18.35], [9.389, 6.939, 14.205], [0.3, 8.618, 14.593], [4.467, 5.519, 12.706], [2.994, 1.001, 15.64], [3.41, 2.284, 17.617], [5.7, 8.285, 13.86], [8.475, 4.422, 16.536], [4.054, 2.697, 12.144], [8.207, 1.812, 20.228], [8.507, 5.028, 14.232], [3.27, 8.209, 17.455], [9.971, 3.231, 12.923], [7.122, 10.221, 16.628], [5.75, 4.935, 21.025]]}, "structure_after_r2SCAN": {"cell_angstrom": [10.5, 10.5, 30.0], "elements": "O Si Si O O Si Si O O Si O O O O O O Si Si O O O O O Si O O O O O Si O O Si Si Si O O O O O Si O Si O O Si O Si O O O O O O Si Si Si O Si O Si O O O O O Si Si Si O O O O O Hf O O O O O Hf O Hf O Hf O O O O Hf O O O O O Hf O Hf Hf O Hf O O Hf Hf O O O O Hf O O Hf O O Hf Hf O Hf Hf O Hf Hf O O O Hf O O O O Hf O Hf O O Hf Hf O O O O O O O Th O Th O O O O O Th O Th O O O Sr O Th Sr O Th O", "tags": "1000100101101101111100110000111110100111001011001001100111001011001001112222122121212212112222211222212112121122122112121111112121122112221111111111111111111111111111", "positions_angstrom": [[2.752, 5.117, 16.538], [0.858, 0.258, 6.728], [0.683, 7.931, 6.38], [0.767, 7.976, 8.01], [6.861, 3.992, 13.993], [5.648, 7.048, 6.634], [1.409, 3.101, 6.793], [4.211, 8.033, 11.47], [6.904, 7.275, 5.582], [5.629, 10.236, 13.577], [10.382, 9.716, 12.56], [8.52, 2.298, 8.255], [6.918, 10.719, 14.419], [4.261, 0.474, 13.99], [2.857, 6.079, 8.1], [2.029, 7.795, 12.934], [2.568, 7.894, 11.396], [5.816, 3.548, 15.118], [9.061, 7.783, 11.298], [1.95, 8.939, 10.324], [10.346, 3.455, 6.535], [1.143, 9.414, 5.846], [1.346, 7.141, 15.703], [9.464, 9.37, 11.319], [4.306, 6.373, 5.978], [8.108, 4.556, 7.034], [7.948, 8.412, 7.667], [8.141, 2.042, 5.782], [8.137, 10.293, 11.404], [7.65, 2.594, 9.581], [0.44, 3.958, 10.441], [2.252, 6.459, 10.666], [5.082, 6.636, 11.498], [8.178, 8.204, 6.046], [6.702, 0.048, 10.776], [1.36, 10.481, 8.251], [1.685, 6.778, 5.852], [2.138, 1.904, 10.927], [6.369, 9.406, 9.671], [6.3, 8.55, 16.578], [8.206, 0.493, 6.336], [6.148, 6.028, 7.783], [9.695, 3.809, 11.414], [6.993, 0.261, 7.431], [2.074, 4.056, 13.222], [5.796, 7.767, 15.208], [1.627, 2.932, 8.38], [8.802, 3.104, 6.859], [10.011, 9.581, 9.808], [5.395, 8.51, 7.364], [6.852, 3.969, 9.285], [8.625, 2.764, 10.849], [4.752, 5.994, 10.032], [9.749, 0.4, 6.85], [2.838, 5.842, 6.506], [1.776, 3.085, 9.974], [8.197, 6.529, 10.868], [6.722, 6.727, 11.516], [6.639, 9.308, 8.099], [1.596, 1.596, 6.16], [0.797, 3.439, 13.992], [2.412, 4.269, 6.22], [5.648, 10.598, 11.976], [6.575, 1.484, 10.02], [9.667, 7.594, 5.856], [8.064, 9.692, 5.341], [3.217, 5.667, 9.632], [0.899, 9.18, 9.101], [7.376, 5.182, 8.351], [8.282, 6.128, 9.308], [8.898, 5.248, 11.66], [3.077, 4.11, 10.032], [4.654, 7.294, 22.806], [4.324, 9.043, 24.616], [3.175, 10.793, 24.19], [7.133, 5.544, 24.57], [9.375, 7.166, 17.632], [9.577, 9.046, 24.614], [7.176, 10.797, 22.611], [0.436, 3.553, 18.768], [0.512, 2.044, 23.084], [2.035, 9.932, 15.869], [5.768, 5.543, 23.092], [7.376, 7.871, 19.079], [3.178, 3.793, 24.188], [1.881, 5.549, 24.566], [0.828, 5.556, 20.971], [7.181, 7.288, 22.609], [4.326, 3.269, 14.618], [7.215, 10.821, 20.514], [4.652, 3.794, 22.797], [4.65, 10.796, 22.806], [9.903, 7.297, 22.801], [1.879, 2.044, 24.556], [9.576, 5.549, 24.617], [1.968, 10.855, 20.449], [5.783, 4.596, 16.419], [8.432, 7.294, 24.194], [5.766, 2.046, 23.095], [9.574, 2.039, 24.612], [8.43, 3.795, 24.199], [8.713, 2.02, 17.501], [1.926, 3.798, 22.604], [1.717, 3.766, 20.36], [4.173, 4.685, 17.852], [7.182, 3.794, 22.612], [1.203, 7.662, 18.588], [9.902, 3.798, 22.808], [0.58, 1.981, 20.917], [10.018, 8.989, 18.43], [9.896, 10.794, 22.796], [7.135, 9.043, 24.562], [9.904, 1.799, 19.126], [1.926, 10.791, 22.603], [1.93, 7.293, 22.604], [4.535, 1.469, 18.848], [5.771, 7.329, 20.178], [4.321, 2.048, 24.616], [7.457, 3.562, 17.441], [3.178, 7.293, 24.192], [3.046, 2.218, 20.216], [7.366, 6.658, 17.51], [1.952, 7.204, 20.435], [6.433, 0.639, 18.734], [2.792, 5.145, 19.312], [1.006, 9.007, 20.892], [0.517, 5.548, 23.089], [3.793, 7.656, 20.051], [1.883, 9.046, 24.561], [0.782, 10.795, 18.764], [4.605, 10.896, 17.026], [8.43, 10.793, 24.192], [7.132, 2.048, 24.571], [6.873, 3.754, 20.481], [6.039, 9.208, 20.983], [4.323, 5.539, 24.611], [0.516, 9.047, 23.086], [5.764, 9.045, 23.092], [5.728, 3.358, 18.784], [5.864, 1.952, 20.957], [7.751, 4.882, 18.968], [9.453, 9.693, 16.699], [8.918, 10.284, 19.561], [3.532, 10.314, 19.447], [4.317, 7.223, 15.507], [2.865, 5.956, 14.299], [1.078, 2.052, 14.717], [0.573, 5.653, 17.21], [0.303, 4.632, 15.033], [6.958, 6.649, 15.278], [6.505, 2.335, 16.019], [5.402, 6.369, 18.317], [9.472, 7.351, 14.258], [0.426, 8.972, 14.61], [4.544, 5.725, 12.714], [3.077, 1.388, 15.676], [3.526, 2.738, 17.6], [5.69, 8.611, 13.829], [8.554, 4.949, 16.52], [3.991, 2.719, 12.136], [8.328, 2.299, 20.286], [8.592, 5.444, 14.186], [3.474, 8.646, 17.462], [9.997, 3.419, 12.959], [7.22, 10.686, 16.605], [5.89, 5.48, 20.994]]}, "run_times": ["melt and quench of 2 cells with the learned potential PET-MAD, 64 runs (166 atoms): 2,112 to 5,669 s each on 4 vCPUs (AMD EPYC, Intel Xeon).", "r²SCAN relaxation, 128 runs (166 atoms): 172 to 1,540 s each on 16 vCPUs (AMD EPYC, Intel Xeon).", "HSE06 single point, 4 runs (166 atoms): 456 to 964 s each on 16 vCPUs (AMD EPYC, Intel Xeon)."]}